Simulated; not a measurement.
{"formula": "MgPdPt2O6", "space_group": "Cmmm", "property": "point defect", "of": {"defect": "Li on Mg's site"}, "method": {"name": "HSE06 supercell at one k-point, with the atoms held where r²SCAN left them after a search in PBEsol, and corrected for its size", "program": "VASP 6.6.1, with our DFT code for the band gap and the permittivities, and pydefect 0.10.1 for the correction"}, "notes": ["Charges from +1 to −1 were calculated, in a supercell of 80 atoms whose images lie 9.5 Å apart. There, at one mean-value k-point, away from Γ, VASP relaxed eight defect structures with PBEsol, and then, with r²SCAN, the best at each charge that the defect held. A relaxation stops, often at its first step in the second functional, once it is predicted to gain under 4 meV more in the first or 8 meV in the second, and that gain is counted. One that runs out of steps may have up to 50 meV left. The size correction (after Kumagai and Oba) uses a static permittivity of 11.5 to 13.6 by axis.", "This method can miss carriers that trap themselves on low-spin Co in its oxides, so it may miss one on Pd and Pt here, and a shallow level may in truth be deep.", "Only the nearest neighbours are listed, so longer bonds may be left out.", "A shallow level's depth isn't the hybrid's own, since the model takes its mass and permittivity from the study in r²SCAN."], "caution": "The crystal's structure or ground state is in some doubt; see the notes after the results.", "values": {"host_band_gap_eV": 2.17, "stable_charges": [0, -1], "transition_levels": [{"charges": "0/-1", "above_valence_band_eV": 0.12, "below_conduction_band_eV": 2.05, "kind": "shallow acceptor"}]}, "structure": {"cell": {"a": 7.079, "b": 9.92, "c": 3.17}, "sites": [["Mg", "2a", 0, 0, 0], ["Pd", "2b", 0.5, 0, 0], ["Pt", "4f", 0.25, 0.25, 0.5], ["O", "4j", 0, 0.1482, 0.5], ["O", "8p", 0.2125, 0.3723, 0]], "relaxed_in": "r²SCAN", "starting_structure": "a calculated one from the Open Quantum Materials Database"}, "ground_state": {"method": "r²SCAN", "program": "our DFT code", "energy_above_hull_meV_per_atom": 0, "magnetic_order": "none"}, "notes_on_the_results": {"notes": ["VASP then ran HSE06 on two of the defect's structures and on the perfect cell, with the atoms held. Those are the states that were stable in r²SCAN or might become so, and the hybrid hasn't tested any other charge. The valence-band top is the perfect cell's highest level, moved by r²SCAN's step from its k-point to the true top, and the gap of 2.2 eV is HSE06's by our DFT code. These values leave out spin–orbit coupling, which hardly changes the ground state's gap.", "As the Fermi level rises through the gap, the defect's charge goes from 0 to −1. (0/−1) is shallow: no deeper state of its hole was found, and a hydrogen-like model with a calculated band mass of 1.3 free-electron masses binds it by roughly 0.12 eV. No positive state was found to be stable in the gap.", "Counting from the valence-band top, the study from r²SCAN's energies, in the same gap, has (0/−1) shallow, about 0.12 eV from the valence-band top by a hydrogen-like model.", "At a charge of −1, it has 8 O at 2.17 to 2.43 Å, where Mg had 8 O at 2.16 to 2.40 Å.", "The remaining notes are on the crystal's structure and ground state.", "In our tests on compounds of Rh, Ir, Pd, Pt or Au with oxygen or a halogen, so narrow a gap in r²SCAN was typically 45 to 65% narrower than HSE06's, which may itself be too wide."], "on_the_method": {"known_error": "Only two deep acceptors' levels were checked, which were 0.06 and 0.13 eV deeper than measured."}}, "run_times": {"this_property": ["Our DFT code, r²SCAN single point (10 atoms, 105 k-points): 7 s on 4 vCPUs (AMD EPYC).", "Our DFT code, HSE06 single point with band energies (10 atoms, 150 k-points, bands at 5 k-points): 94 s on 16 vCPUs (AMD EPYC).", "Our DFT code, r²SCAN single point with band energies (10 atoms, 150 k-points, bands at 4 k-points): 8 s on 4 vCPUs (AMD EPYC).", "Our DFT code, r²SCAN DFPT Γ-point phonons, permittivity and Born charges with their ground state (10 atoms, 240 k-points, further k-points of its own for the field's response): 43 s on 16 vCPUs (AMD EPYC).", "pydefect, finite-size charge corrections, 11 runs: 2 to 4 s each on 4 vCPUs, summing to 28 s.", "Its runs, timed or not, include those on the perfect crystal, and the semilocal search for the defect's structures."]}}